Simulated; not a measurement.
{"formula": "Sr2Ge", "space_group": "Pnma", "property": "relaxed structure and formation energy", "method": {"name": "r²SCAN", "program": "dft", "known_error": "On alloys and other crystals with few anions or none in our tests, it missed measured formation enthalpies by 0.05 eV per atom and volumes by 1.5% on average."}, "notes": ["A learned potential took the relaxation's first steps, and DFT finished it. No distortion of lower symmetry was looked for, except any that an order of spins or orbitals brings, so the crystal may be unstable against one.", "The hull is built from a list of measured and predicted phases of these elements, in the same method. Most of those were relaxed by a learned potential and then loosely by DFT, which in a few left the potential's cell as it was.", "A label such as Sr1 counts that element's sites, in the structure's order.", "The formation energy is relative to fcc Sr (ferromagnetic in r²SCAN, unlike the real metal; the moments lower it by about 8 meV per atom) and diamond Ge."], "caution": "Some of these results are doubtful; see the notes after them.", "values": {"formation_energy_eV_per_atom": -0.65, "energy_above_hull_meV_per_atom": 0, "cohesive_energy_eV_per_atom": 3.14, "band_gap_eV": 0.67, "gap_is_direct": true, "least_direct_gap_eV": 0.67, "density_g_per_cm3": 4.07, "volume_Å3_per_atom": 33.69, "magnetic_order": "none", "dimensions_of_bonding": 3, "is_polar": false, "nearest_neighbours_Å": {"Sr–Ge": 3.18}, "neighbours": {"Sr1": "5 Ge (1 at 3.26, 2 at 3.47 and 2 at 3.85 Å) and 6 Sr (2 at 3.77, 3 at 3.85 and 1 at 4.04 Å)", "Sr2": "4 Ge (1 at 3.18, 2 at 3.20 and 1 at 3.25 Å) and 8 Sr at 3.77 to 4.04 Å", "Ge": "9 Sr at 3.18 to 3.85 Å"}, "lowest_mixture_of_other_formulas": [{"formula": "Sr5Ge3", "space_group": "I4/mcm", "share_of_atoms": 0.533, "formation_energy_eV_per_atom": -0.661, "structure_is_from": "the Materials Project"}, {"formula": "Sr5Ge2", "space_group": "C2/c", "share_of_atoms": 0.467, "formation_energy_eV_per_atom": -0.51, "structure_is_from": "Alexandria"}], "energy_above_that_mixture_meV_per_atom": -59}, "measured": ["Measured at an unlisted temperature: a = 8.153 Å, b = 5.166 Å and c = 9.593 Å (Bruzzone and Franceschi, Journal of the Less-Common Metals 57, 201, 1978; COD 1520914). The relaxed volume is 0.1% larger. In the measured cell, the relaxed fractional coordinates put every atom within 0.03 Å of its measured place.", "Measured: volume 33.67 Å³/atom (diffraction)."], "structure": {"cell": {"a": 8.158, "b": 5.163, "c": 9.598}, "sites": [["Sr", "4c", 0.0178, 0.25, 0.1733], ["Sr", "4c", 0.1503, 0.25, 0.5791], ["Ge", "4c", 0.2532, 0.25, 0.8992]], "relaxed_in": "r²SCAN", "before_relaxation": {"source": "a measured one from the Crystallography Open Database", "space_group": "Pnma", "cell": {"a": 8.153, "b": 5.166, "c": 9.593}, "sites": [["Sr", "4c", 0.018, 0.25, 0.176], ["Sr", "4c", 0.152, 0.25, 0.577], ["Ge", "4c", 0.255, 0.25, 0.898]]}}, "notes_on_the_results": {"notes": ["With a gap as narrow as this crystal's, r²SCAN can put the wrong valley lowest, as it does in Ge.", "Another structure of this formula, one built by analogy with a form of Ca₂Ge, in space group Fm-3m, lies 8 meV per atom above the crystal.", "The relaxed crystal is itself among the listed phases, one from the Materials Project, and the Materials Project or the COD lists a sample in its space group.", "No moments survive from a start with parallel spins.", "The band gap is direct, at Γ.", "At its size, the gap in r²SCAN is typically 20 to 40% too narrow, by our tests, and can be under half the real one."]}, "run_times": {"relaxation_and_ground_state": ["r²SCAN single point, 2 runs (12 atoms): 12 s (108 k-points) and 20 s (24 k-points, spin-polarised) on 4 vCPUs (AMD EPYC).", "r²SCAN relaxation (12 atoms, 54 k-points, 5 steps): 12 s on 16 vCPUs (AMD EPYC).", "r²SCAN single point with band energies (12 atoms, 60 k-points, bands at 87 k-points): 24 s on 16 vCPUs (Intel Xeon).", "r²SCAN single point with band energies (12 atoms, 60 k-points, bands at 4 k-points): 12 s on 4 vCPUs (AMD EPYC).", "Together these used 13 vCPU-minutes."]}}